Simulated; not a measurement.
{"formula": "Mg2Ir2Zn", "space_group": "P4/mbm", "property": "magnetic ground state among collinear orders", "method": {"name": "r²SCAN", "program": "dft", "known_error": "On metals with no moment on V to Ni or in an f shell in our tests, it told rightly whether a magnet has a net moment or is an antiferromagnet in 4 of 7, gave moments to 7 of 18 that have no magnetic order, and made weak magnets' moments several times too large. Its competing phases and elements may have used any of our builds. Put on one zero, their energies agreed within 0.13 meV per atom in nine of ten, but about one magnetic run in fifty ended in another state."}, "notes": ["The moments are spins alone, and a site's is that within a sphere whose radius is about 0.4 of its atom's shortest bond.", "The values with spin–orbit coupling rest on a further run, with no atom moved and the spins started along c. All the others leave it out."], "caution": "Some of these results are doubtful; see the notes after them.", "values": {"magnetic_order": "ferromagnetic", "kind_of_order_is_decided_in_this_method": false, "net_moment_μB_per_formula_unit": 0.54, "magnetisation_T": 0.076, "site_moments_μB": {"Ir": 0.25}, "spin_polarisation_at_fermi_level_percent": -65, "with_spin_orbit": {"sizes_of_spin_moments_μB": {"Ir": 0.22}, "net_spin_moment_μB_per_formula_unit": 0.48}, "without_it_on_the_same_k_points": {"sizes_of_spin_moments_μB": {"Ir": 0.25}, "net_spin_moment_μB_per_formula_unit": 0.55}, "list_of_orders": [{"order": "parallel spins", "energy_meV_per_magnetic_atom": 0}, {"order": "spins opposed in none of the Ir–Ir pairs at 3.50 Å, all at 4.06 Å and none at 4.95 Å", "energy_meV_per_magnetic_atom": 0.5}, {"order": "spins opposed in none of the Ir–Ir pairs at 4.06 Å and all at 4.95 Å (0.2 μB on only half of the Ir)", "energy_meV_per_magnetic_atom": 7.4}, {"order": "spins opposed in half of the Ir–Ir pairs at 3.50 Å, all at 4.06 Å and all at 4.95 Å (0.2 μB on only half of the Ir)", "energy_meV_per_magnetic_atom": 7.5}]}, "structure": {"cell": {"a": 6.391, "c": 4.05}, "sites": [["Mg", "4g", 0.1662, 0.6662, 0], ["Ir", "4h", 0.3624, 0.8624, 0.5], ["Zn", "2b", 0, 0, 0.5]], "relaxed_in": "r²SCAN", "starting_structure": "a calculated one from the Alexandria database"}, "ground_state": {"method": "r²SCAN", "program": "dft", "energy_above_hull_meV_per_atom": 56}, "notes_on_the_results": {"notes": ["By their coarse meshes of k-points, the list's energies can be several meV off.", "The polarisation is averaged over about 0.1 eV, and is negative since it favours the minority spin.", "The magnetic order is undecided, since the lowest states are too close to rank with confidence. One of them has opposed spins and no net moment, and the values are for another. DFT often gives a metal weak moments that the real one lacks, so this one's may not be real.", "No state is clearly lower than this one, of those found from 12 collinear starts. The list's distances and energies, per Ir, are from rougher runs with fewer k-points, on the structure relaxed from parallel spins. With the two compared states relaxed and with the full k-points, the best other state lies 0.1 meV per Ir higher. The list leaves out the state without moments, which lies at +11.6. One rougher run, whose opposed spins are slight within the atomic spheres, ended 1.1 meV per Ir below parallel spins, and isn't counted among the other states."]}}